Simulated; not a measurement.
{"reaction": "Ru(tBu-amd)2(CO)2 → Ru(tBu-amd)(CO)2 + tBu-amd", "what": "Loss of tBu-amd from dicarbonylbis(N,N'-di-tert-butylacetamidinato)ruthenium as a radical, in the gas", "ligands": {"tBu-amd": "N,N'-di-tert-butylacetamidinato", "CO": "carbonyl"}, "about": "Each species is calculated as one uncharged molecule in vacuum, in its lowest form found, whatever its form in a real solid, liquid or vapour. Molecules are chosen to fill series, and some have never been made.", "series": ["Loss of X from Ru(CO)2X2 as a radical, in the gas"], "method": {"program": "The DFT code, in Gaussian basis sets, with all electrons and scalar relativity (X2C).", "structures": "Shapes, conformers and spins were searched with the learned potential OrbMol-v2. The lowest few of each spin were then relaxed in PBE0-D3(BJ), which also gave the harmonic vibrations. That used x2c-TZVPPall on C and H, and the energies' basis on other atoms.", "energies": "Single points on those structures, each with a search for lower electronic states, in x2c-TZVPPall (quadruple zeta from K on) with added diffuse functions, and with no counterpoise correction. Open shells are unrestricted, and so is a singlet where that lowers it. Each species has the spin that is lowest in ωB97M-V, which is the main method. ωB97M(2) is a double hybrid. Its second-order term can fail badly for a partly filled d shell, above all in the first row.", "thermal_terms": "An ideal gas at 1 bar, of rigid rotors with PBE0-D3(BJ)'s unscaled harmonic vibrations. The entropy of modes under about 100 cm⁻¹ is damped by Grimme's formula. Only one conformer counts, so entropies and free energies of floppy molecules are rough. All the methods share these terms, and the spin–orbit shift.", "charges_and_bond_orders": "Intrinsic charges and spin populations come from the DFT code's own form of intrinsic atomic orbitals, and bond orders are Wiberg–Mayer indices in similar orbitals.", "spin_orbit_coupling": "Its shift is that of self-consistent two-component PBE0, in a triple-zeta basis with spin–orbit core potentials on heavy atoms. A light degenerate radical has its first-order lowering instead, and a free F, Cl or Br atom has its hydride's shift plus that lowering (an atom's from the DFT code's built-in PBE atom)."}, "check_against_measurements": "This reaction counts as unchecked, as the check had too few cases like it. On 30 measured transition metals' bond enthalpies (nearly all to F, Cl or methyl, and none of them to Zr or Hf), ωB97M-V is off by a mean of 18 kJ/mol (4.8%), and passes the marks that were set beforehand.", "check_of_the_search": "Of 139 random reactions that were searched again, with 2.5 times the effort and other random starts, 0 of 263 species and 2 of 32 saddles came out over 4 kJ/mol lower. The largest fall in a barrier was 41 kJ/mol (13%). The reaction enthalpies moved by a mean of 0.1 kJ/mol (0.04%). That leaves out 1 whose repeat hadn't ended.", "products_less_reactants": {"enthalpy_at_298_K_kJ_per_mol": {"ωB97M-V": 321.1, "PBE0-D3(BJ)": 297.9, "r²SCAN-D4": 299.4, "ωB97M(2)": 349.8}, "agreement": "The 4 values agree on its sign. They span 52 kJ/mol, or 16% of ωB97M-V's.", "its_parts_kJ_per_mol": {"ωB97M-V electronic energy": 336.5, "spin–orbit shift": -0.5, "PBE0-D3(BJ) zero-point energy": -17.6, "heating to 298 K": 2.7}, "PBE0-D3(BJ)_entropy_at_298_K_J_per_mol_K": 267, "ωB97M-V_Gibbs_energy_at_1_bar_kJ_per_mol": {"298 K": 241, "500 K": 186, "700 K": 132}, "D3(BJ)_dispersion's_part_of_PBE0's_value_kJ_per_mol": 60.8}, "the_broken_bond_in_PBE0-D3(BJ)": {"ligand": "tBu-amd", "binds": "by 2 of its 2 possible donor atoms", "distances_Å": {"Ru–N": [2.116, 2.152]}, "sum_of_those_bonds'_orders": 0.81, "ligand's_intrinsic_charge_e": -0.33, "ligand's_Bader_charge_e": -0.43, "electronic_energy_to_part_the_unrelaxed_fragments_kJ_per_mol": 446, "their_relaxation_afterwards_kJ_per_mol": {"the rest": -99, "the ligand": -34}}, "ceilings_on_the_rate": {"method": "A rough ceiling, as no path was searched: the equilibrium constant, times the rate at which the two products would rejoin if every collision of hard spheres 5 Å across did so, and at most kT/h. A barrier to rejoining, a change of spin or the need to line up makes the real rate lower, perhaps by powers of ten. It's the forward rate alone, in the high-pressure limit, so a small molecule at a reactor's pressure can be far slower, and a surface far faster. The rates aren't checked against measurements, and an error of 10 kJ/mol changes one 8-fold at 300 °C. The methods share their entropies, whose error can be tenfold too, and isn't in the spread.", "200 °C": {"log10_of_the_rate_per_s": {"ωB97M-V": -11.8, "PBE0-D3(BJ)": -9.3, "r²SCAN-D4": -9.4, "ωB97M(2)": -15.0}, "spread_across_methods_in_powers_of_ten": 5.7, "in_ωB97M-V": {"set_by": "the products' parting", "ΔH_kJ_per_mol": 320, "log10_of_the_prefactor_of_exp(−ΔH/RT)_per_s": 23.5}}, "300 °C": {"log10_of_the_rate_per_s": {"ωB97M-V": -5.6, "PBE0-D3(BJ)": -3.5, "r²SCAN-D4": -3.7, "ωB97M(2)": -8.3}, "spread_across_methods_in_powers_of_ten": 4.7, "in_ωB97M-V": {"set_by": "the products' parting", "ΔH_kJ_per_mol": 319, "log10_of_the_prefactor_of_exp(−ΔH/RT)_per_s": 23.4}}, "400 °C": {"log10_of_the_rate_per_s": {"ωB97M-V": -1.3, "PBE0-D3(BJ)": 0.5, "r²SCAN-D4": 0.4, "ωB97M(2)": -3.5}, "spread_across_methods_in_powers_of_ten": 4.0, "in_ωB97M-V": {"set_by": "the products' parting", "ΔH_kJ_per_mol": 318, "log10_of_the_prefactor_of_exp(−ΔH/RT)_per_s": 23.4}}}, "species": [{"species": "Ru(tBu-amd)2(CO)2", "name": "dicarbonylbis(N,N'-di-tert-butylacetamidinato)ruthenium", "formula": "C22H42N4O2Ru", "spin": "singlet", "spins_tried": ["singlet", "triplet", "quintet"], "starts_relaxed": {"by the learned potential": 60, "by DFT, until clearly higher": 4}, "in_PBE0-D3(BJ)": {"bonds_to_the_centre": [{"ligand": "tBu-amd", "count": 2, "binds": "by 2 of its 2 possible donor atoms", "distances_Å": {"Ru–N": [2.116, 2.152]}, "sum_of_those_bonds'_orders": 0.81, "ligand's_intrinsic_charge_e": -0.33}, {"ligand": "CO", "count": 2, "distances_Å": {"Ru–C": 1.851}, "bond_order": 1.08, "relaxed_force_constant_N_per_m": 330, "ligand's_intrinsic_charge_e": -0.07}], "angles_degrees": {"C–Ru–C": [91], "C–Ru–N": [87, 91, 106, 167], "N–Ru–N": [61, 89, 104, 105, 161]}, "centre's_charge_e": {"intrinsic": 0.79, "Bader": 1.21}, "dipole_moment_D": 2.65, "highest_filled_level_eV": -5.44, "orbital_gap_eV": 5.08, "zero_point_energy_kJ_per_mol": 1629.2, "entropy_at_298_K_J_per_mol_K": 861, "strongest_harmonic_infrared_bands_[cm⁻¹,km/mol]": [[1240, 331], [1567, 511], [1579, 214], [2048, 738], [2116, 592]], "atoms_Å": "Ru 0.000 0.000 0.000; C -1.076 0.871 3.263; C -0.493 -0.535 3.309; C -1.641 -1.500 3.617; C 0.555 -0.547 4.427; N 0.079 -0.802 1.996; C 0.809 -1.843 1.632; C 1.252 -2.947 2.546; N 1.120 -1.761 0.347; C 1.762 -2.774 -0.487; C 1.983 -2.167 -1.868; C 0.863 -4.001 -0.666; C 3.141 -3.186 0.044; H -1.549 1.116 4.215; H -0.294 1.602 3.057; H -1.816 0.946 2.469; H -1.313 -2.537 3.683; H -2.394 -1.439 2.829; H -2.117 -1.240 4.566; H 1.396 0.092 4.154; H 0.941 -1.540 4.649; H 0.116 -0.155 5.347; H 1.339 -3.888 2.014; H 2.229 -2.711 2.973; H 0.553 -3.085 3.363; H 1.033 -1.942 -2.350; H 2.565 -1.246 -1.804; H 2.524 -2.871 -2.502; H -0.102 -3.701 -1.075; H 1.321 -4.711 -1.359; H 0.679 -4.526 0.271; H 3.770 -2.307 0.188; H 3.094 -3.726 0.987; H 3.630 -3.838 -0.682; C 2.920 2.529 2.263; C 2.709 1.815 0.924; C 3.415 2.555 -0.216; C 3.354 0.441 1.045; N 1.300 1.599 0.619; C 0.340 2.507 0.560; C 0.516 3.969 0.844; N -0.813 1.937 0.242; C -2.072 2.593 -0.102; C -1.958 3.358 -1.425; C -2.580 3.517 1.012; C -3.125 1.508 -0.292; H 2.609 3.571 2.253; H 3.979 2.506 2.530; H 2.362 2.015 3.047; H 3.031 3.563 -0.369; H 3.283 2.004 -1.149; H 4.486 2.634 -0.015; H 2.893 -0.127 1.853; H 3.217 -0.121 0.124; H 4.422 0.541 1.245; H 1.536 4.287 0.663; H -0.139 4.571 0.223; H 0.275 4.179 1.888; H -1.633 2.685 -2.220; H -1.245 4.181 -1.372; H -2.927 3.776 -1.708; H -1.960 4.399 1.153; H -2.628 2.980 1.959; H -3.587 3.863 0.766; H -3.209 0.883 0.598; H -4.098 1.962 -0.486; H -2.878 0.870 -1.140; C -1.421 -1.107 -0.427; O -2.292 -1.805 -0.683; C 0.255 0.432 -1.782; O 0.409 0.715 -2.881"}}, {"species": "Ru(tBu-amd)(CO)2", "name": "dicarbonyl(N,N'-di-tert-butylacetamidinato)ruthenium", "formula": "C12H21N2O2Ru", "spin": "doublet", "⟨S²⟩_in_ωB97M-V": 0.755, "spins_tried": ["doublet", "quartet"], "starts_relaxed": {"by the learned potential": 38, "by DFT, until clearly higher": 4}, "in_PBE0-D3(BJ)": {"bonds_to_the_centre": [{"ligand": "tBu-amd", "count": 1, "binds": "by 2 of its 2 possible donor atoms", "distances_Å": {"Ru–N": [2.111, 2.111]}, "sum_of_those_bonds'_orders": 0.8, "ligand's_intrinsic_charge_e": -0.37}, {"ligand": "CO", "count": 2, "distances_Å": {"Ru–C": 1.864}, "bond_order": 1.11, "relaxed_force_constant_N_per_m": 335, "ligand's_intrinsic_charge_e": -0.11}], "angles_degrees": {"C–Ru–C": [86], "C–Ru–N": [106, 107, 166], "N–Ru–N": [62]}, "centre's_charge_e": {"intrinsic": 0.6, "Bader": 0.92}, "centre's_intrinsic_spin_population": 1.06, "dipole_moment_D": 4.53, "highest_filled_level_eV": -5.7, "orbital_gap_eV": 3.12, "zero_point_energy_kJ_per_mol": 834.5, "entropy_at_298_K_J_per_mol_K": 619, "strongest_harmonic_infrared_bands_[cm⁻¹,km/mol]": [[1239, 163], [1538, 373], [2044, 993], [2116, 873], [3136, 192]], "atoms_Å": "Ru 0.000 0.000 0.000; C 1.322 0.330 -3.980; C 1.964 0.644 -2.626; C 1.630 2.092 -2.283; C 3.490 0.540 -2.702; N 1.403 -0.188 -1.566; C 1.556 -1.496 -1.389; C 2.444 -2.373 -2.217; N 0.825 -1.909 -0.359; C 0.751 -3.255 0.205; C -0.062 -3.157 1.491; C 2.130 -3.805 0.581; C 0.009 -4.213 -0.732; H 1.550 -0.677 -4.331; H 1.673 1.032 -4.740; H 0.237 0.422 -3.905; H 0.553 2.257 -2.298; H 2.084 2.766 -3.011; H 2.005 2.350 -1.291; H 3.877 1.301 -3.383; H 3.926 0.714 -1.717; H 3.837 -0.425 -3.065; H 3.462 -2.343 -1.824; H 2.475 -2.038 -3.249; H 2.108 -3.404 -2.200; H 0.415 -2.479 2.200; H -1.068 -2.790 1.286; H -0.146 -4.139 1.959; H 2.754 -4.019 -0.284; H 2.657 -3.088 1.214; H 2.018 -4.734 1.142; H -0.124 -5.184 -0.251; H 0.533 -4.380 -1.672; H -0.977 -3.809 -0.966; C -0.963 -0.131 1.591; O -1.521 -0.163 2.591; C -0.723 1.711 -0.139; O -1.225 2.738 -0.228"}}, {"species": "tBu-amd", "name": "the neutral radical of the N,N'-di-tert-butylacetamidinato ligand", "formula": "C10H21N2", "smiles": "CC([N]C(C)(C)C)=NC(C)(C)C", "spin": "doublet", "⟨S²⟩_in_ωB97M-V": 0.786}], "run_times": ["search over shapes, conformers and spins, with the learned potential OrbMol-v2, 3 runs (33 to 71 atoms): 222 to 2,358 s each on 4 vCPUs (AMD EPYC).", "PBE0-D3(BJ) relaxations and vibrations, in the DFT code (71 atoms): 194 s on one H200.", "single points in four functionals, with PBE0's charges and bond orders, in the DFT code (71 atoms): 73 s on one H200.", "PBE0-D3(BJ) relaxations and vibrations, in the DFT code, 2 runs (33 to 38 atoms): 254 to 3,123 s each on 16 vCPUs (AMD EPYC).", "single points in four functionals, with PBE0's charges and bond orders, in the DFT code, 2 runs (33 to 38 atoms): 220 to 666 s each on 16 vCPUs (AMD EPYC).", "PBE0 single points without and with spin–orbit coupling, in the DFT code (71 atoms): 93 s on 32 vCPUs (AMD EPYC).", "PBE0 single points without and with spin–orbit coupling, in the DFT code (38 atoms): 331 s on 16 vCPUs (AMD EPYC).", "PBE0 single points without and with spin–orbit coupling, in the DFT code (33 atoms): 160 s on 8 vCPUs (AMD EPYC).", "PBE0-D3(BJ) single points of the two unrelaxed fragments, in the DFT code (38 atoms): 32 s on 32 vCPUs (AMD EPYC)."]}